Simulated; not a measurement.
{"formula": "Ti4CuAlC2", "space_group": "P-6m2", "property": "Bader charges", "method": {"name": "r²SCAN, with Bader's analysis of the density", "program": "our DFT code", "known_error": "In our tests on over 100 crystals, our DFT code's and VASP's mean charges of an element differed by 0.01 e in the median, and by about 0.3 e at most, in perchlorates, where our DFT code's match a calculation with all the electrons."}, "notes": ["Sites are numbered by element in the order of the structure's list, and are given only where an element's atoms differ by 0.05 e or more.", "A Bader charge is not an oxidation state: in a salt it's usually smaller, and in an alloy it also counts how the atoms share the space.", "Our own script averages the atoms' charges, and gives any maximum of the density on a bond between two like atoms of a non-metal or metalloid to those atoms.", "Electrons between the atoms, as in an electride, count as an atom's unless the density has a maximum there."], "caution": "The crystal's structure or ground state is in some doubt; see the notes after the results.", "structure": {"cell": {"a": 3.032, "c": 13.452}, "sites": [["Ti", "2g", 0, 0, 0.3302], ["Ti", "2h", "1/3", "2/3", 0.1565], ["Cu", "1a", 0, 0, 0], ["Al", "1d", "1/3", "2/3", 0.5], ["C", "2i", "2/3", "1/3", 0.2442]], "relaxed_in": "r²SCAN", "starting_structure": "a calculated one from the Open Quantum Materials Database"}, "values": {"mean_charges_e": {"Ti": 1.47, "Cu": -0.96, "Al": -0.83, "C": -2.04}, "charges_of_unlike_sites_e": {"Ti1": 1.44, "Ti2": 1.5}, "mean_basin_volumes_Å3": {"Ti": 9.9, "Cu": 19.8, "Al": 22.1, "C": 12.8}}, "ground_state": {"method": "r²SCAN", "program": "our DFT code", "energy_above_hull_meV_per_atom": 95, "magnetic_order": "ferromagnetic", "kind_of_order_is_decided_in_this_method": false}, "notes_on_the_results": {"notes": ["The remaining notes are on the crystal's structure and ground state.", "The magnetic order is undecided, since a rougher run with opposed spins, which are slight within the atomic spheres, ended near or below parallel spins and wasn't followed up. DFT often gives a metal weak moments that the real one lacks, so this one's may not be real."]}, "run_times": {"this_property": ["Our DFT code, r²SCAN single point with Bader charges (8 atoms, 1,024 k-points, spin-polarised): 1.7 min on 4 vCPUs (Intel Xeon)."]}}